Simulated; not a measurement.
{"formula": "NiIr3", "space_group": "C2/m", "property": "magnetic ordering temperature, exchange couplings and magnons", "method": {"name": "r²SCAN linear response, with a classical Monte Carlo", "program": "The DFT code and UppASD 6.0.2"}, "notes": ["The spins are turned slightly, with all the electrons free to relax, and the energy is mapped on E = −Σ J e·e over pairs of unit vectors, so a positive J favours parallel spins.", "The model leaves out anisotropy, which can hold a collinear order against a small gain.", "The Curie–Weiss temperature is much rougher than an ordering temperature, and can have the wrong sign where couplings compete.", "A coupling's neighbours are the number of such pairs that an atom of its first site has, on average.", "An element's sites are numbered as they come in the structure.", "The values leave out spin–orbit coupling.", "The remaining notes are on the crystal's structure and ground state.", "r²SCAN can give a metal moments that are too large, or that the real one lacks, and can choose the wrong order."], "caution": "Some of these results are doubtful; see the notes after them.", "structure": {"cell": {"a": 8.807, "b": 2.696, "c": 4.607, "beta": 100.17}, "sites": [["Ni", "2a", 0, 0, 0], ["Ir", "2d", 0, 0.5, 0.5], ["Ir", "4i", 0.2496, 0, 0.7536]], "relaxed_in": "r²SCAN", "starting_structure": "a calculated one from the Alexandria database"}, "values": {"curie_temperature_K": null, "mean_field_temperature_K": null, "curie_weiss_temperature_K": 160, "model_keeps_the_order": false, "magnon_bandwidth_meV": null, "mean_spins_with_what_they_induce_μB": {"Ni": 1.05}, "chief_couplings": [{"pair": "Ni–Ni", "distance_Å": 2.7, "neighbours": 2, "J_meV": 7.65}, {"pair": "Ni–Ni", "distance_Å": 4.61, "neighbours": 2, "J_meV": 6.65}, {"pair": "Ni–Ni", "distance_Å": 4.61, "neighbours": 4, "J_meV": 2.04}, {"pair": "Ni–Ni", "distance_Å": 5.34, "neighbours": 4, "J_meV": -0.92}, {"pair": "Ni–Ni", "distance_Å": 5.39, "neighbours": 2, "J_meV": 2.48}, {"pair": "Ni–Ni", "distance_Å": 5.94, "neighbours": 4, "J_meV": 0.7}, {"pair": "Ni–Ni", "distance_Å": 7.09, "neighbours": 4, "J_meV": 0.83}, {"pair": "Ni–Ni", "distance_Å": 9.19, "neighbours": 2, "J_meV": 1.17}]}, "ground_state": {"method": "r²SCAN", "program": "dft", "energy_above_hull_meV_per_atom": 18, "magnetic_order": "ferromagnetic"}, "notes_on_the_results": {"notes": ["In this calculation it is a metal. The moment on Ir1 (0.18 μB) counts as induced, and not as a spin. Induced moments are by Hirshfeld's partitioning.", "All of one atom's couplings add up to: Ni +41.4 meV. The model fades them out between 12 and 24 Å, and each sum is of the faded ones, though the chief couplings are given whole.", "Cooled in UppASD, the model ends in a spiral with a period of about 30 Å, 0.63 meV per spin below this order. That gain is 3.0% of the cooled state's energy. In that state the Ni–Ni pairs at 4.61 Å that are parallel in this order have a mean cosine of +0.80, and the Ni–Ni pairs at 10.68 Å that are parallel in this order have a mean cosine of −0.22.", "In a classical Monte Carlo (UppASD) the cooled state orders at 120 K, against 164 K in mean field. Since that state isn't the collinear order that was calculated, neither of its temperatures is given as a value. Couplings from small turns may not hold so far from the calculated order, so they suggest only that turning some spins would lower it. Moments this small change their size as they turn, which the model leaves out, so the temperatures may be wrong by a factor of two or more.", "The response is on a k-mesh of 1,800 points, with a smearing of 0.1 eV.", "A metal's distant couplings converge slowly. In our test on 142 metals of up to 16 atoms, by the force theorem, a k-mesh 1.5 times as fine, with the couplings faded out by 36 Å, changed the mean-field temperature by a median 1%. It changed those stiffnesses and magnon speeds that we would give as values by a median 3%, and one in ten by over 14%, and it reversed the order's stability against small turns in 9 of the metals."]}, "run_times": {"this_property": ["r²SCAN single point (4 atoms, 270 k-points, spin-polarised, light settings): 8 s on 4 vCPUs (AMD EPYC).", "r²SCAN single point with exchange couplings (4 atoms, 1,800 k-points, spin-polarised): 12 min on 8 vCPUs (Intel Xeon).", "UppASD, classical Heisenberg Monte Carlo temperature scan with the model's ground state (1 spin and 540 couplings per cell, supercells of some thousands of spins): 11 min on 2 vCPUs (AMD EPYC).", "Together these used 2.0 vCPU-hours."]}}